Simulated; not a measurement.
{"formula": "NaCa2SbO", "space_group": "P4/mmm", "property": "relaxed structure and formation energy", "method": {"name": "r²SCAN", "program": "dft", "known_error": "On compounds other than oxides and halides in our tests, it missed measured formation enthalpies by 0.06 eV per atom and volumes by 1.6% on average. Its competing phases and elements may have used any of our builds. Put on one zero, their energies agreed within 0.13 meV per atom in nine of ten, but about one magnetic run in fifty ended in another state."}, "notes": ["A learned potential took the relaxation's first steps, and DFT finished it. No distortion of lower symmetry was looked for, except any that an order of spins or orbitals brings, so the crystal may be unstable against one.", "The values with spin–orbit coupling rest on a further run, with no atom moved. All the others leave it out.", "The hull is built from a list of measured and predicted phases of these elements, in the same method. Most of those were relaxed by a learned potential and then loosely by DFT, which in a few left the potential's cell as it was.", "The formation energy is relative to bcc Na, fcc Ca, rhombohedral Sb and O₂ molecules.", "Our list of phases has no other structure of this formula, so none was compared.", "With spin–orbit coupling a gap in r²SCAN is usually too narrow, so it needn't be nearer the real one than the gap without."], "caution": "Some of these results are doubtful; see the notes after them.", "values": {"formation_energy_eV_per_atom": -1.845, "energy_above_hull_meV_per_atom": 36, "cohesive_energy_eV_per_atom": 3.97, "band_gap_eV": 1.04, "gap_is_direct": true, "least_direct_gap_eV": 1.04, "density_g_per_cm3": 3.78, "volume_Å3_per_atom": 21.17, "magnetic_order": "none", "formation_energy_with_spin_orbit_eV_per_atom": -1.844, "band_gap_with_spin_orbit_eV": 0.88, "least_direct_gap_with_spin_orbit_eV": 0.88, "dimensions_of_bonding": 3, "is_polar": false, "nearest_neighbours_Å": {"Na–O": 2.33, "Ca–O": 2.39, "Ca–Sb": 3.33}, "neighbours": {"Na": "2 O at 2.33 Å (180° apart), 8 Ca at 3.33 Å and 4 Sb at 3.37 Å", "Ca": "2 O at 2.39 Å (180° apart), 4 Na at 3.33 Å and 4 Sb at 3.33 Å", "Sb": "8 Ca at 3.33 Å and 4 Na at 3.37 Å [cuboctahedron]", "O": "2 Na at 2.33 Å and 4 Ca at 2.39 Å [ONa₂Ca₄ octahedron]"}, "shortest_distances_of_other_pairs_Å": {"Ca–Ca": 3.37}, "lowest_mixture_of_other_formulas": [{"formula": "Ca4Sb2O", "space_group": "I4/mmm", "share_of_atoms": 0.467, "formation_energy_eV_per_atom": -1.861, "structure_is_from": "the Materials Project"}, {"formula": "CaO", "space_group": "Fm-3m", "share_of_atoms": 0.267, "formation_energy_eV_per_atom": -3.219, "structure_is_from": "the Materials Project"}, {"formula": "Na3Sb", "space_group": "P6_3/mmc", "share_of_atoms": 0.267, "formation_energy_eV_per_atom": -0.577, "structure_is_from": "the Materials Project"}], "energy_above_that_mixture_meV_per_atom": 36}, "structure": {"cell": {"a": 4.77, "c": 4.652}, "sites": [["Na", "1a", 0, 0, 0], ["Ca", "2e", 0, 0.5, 0.5], ["Sb", "1c", 0.5, 0.5, 0], ["O", "1b", 0, 0, 0.5]], "relaxed_in": "r²SCAN", "before_relaxation": {"source": "a calculated one from the Alexandria database", "space_group": "P4/mmm", "cell": {"a": 4.806, "c": 4.692}, "sites": [["Na", "1a", 0, 0, 0], ["Ca", "2e", 0, 0.5, 0.5], ["Sb", "1c", 0.5, 0.5, 0], ["O", "1b", 0, 0, 0.5]]}}, "notes_on_the_results": {"notes": ["No moments survive from a start with parallel spins.", "The band gap is direct, at Γ.", "Without spin–orbit coupling, a narrow gap in r²SCAN of a compound of Sb, Te, Hg or Tl can be too wide as well as too narrow."]}, "run_times": {"relaxation_and_ground_state": ["The learned potential PET-MAD, first guess at the structure, which DFT may not use (5 atoms): 10 s on 4 vCPUs (AMD EPYC).", "r²SCAN single point, 3 runs (5 atoms): from 7 s (48 k-points) to 10 s (5×5×5 k-mesh, spin-polarised) on 4 vCPUs (Intel Xeon), summing to 25 s.", "r²SCAN relaxation (5 atoms, 5×5×5 k-mesh, 4 steps): 9 s on 4 vCPUs (Intel Xeon).", "r²SCAN single point with band energies, 2 runs (5 atoms, 5×5×5 k-mesh): 7 s (bands at 78 k-points) and 8 s (bands at 3 k-points) on 4 vCPUs (Intel Xeon).", "r²SCAN+SOC single point with band energies (5 atoms, 48 k-points, bands at 8 k-points): 10 s on 4 vCPUs (Intel Xeon).", "r²SCAN+SOC single point with band energies (5 atoms, 48 k-points, with a search for the band edges over many further k-points): 6 s on 16 vCPUs (Intel Xeon).", "Together these used 6.2 vCPU-minutes."]}}